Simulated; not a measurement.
{"formula": "Fr2ZnF4", "space_group": "I4/mmm", "property": "band gap", "method": {"name": "HSE06, without phonons or spin–orbit coupling, but for the values that name the coupling", "program": "dft"}, "notes": ["The change that spin–orbit coupling makes to the gap is from HSE06 made self-consistent with it.", "Coordinates of k are in the reciprocal axes of the conventional cell.", "The remaining notes are on the crystal's structure and ground state.", "Rough estimates, from structures that learned potentials relaxed, put some other structures of this formula higher, and DFT didn't calculate them.", "Nearly all the compounds of Fr from which the hull is built are copies of like elements' compounds, so a missing competing phase is likelier than usual."], "values": {"band_gap_eV": 6.39, "gap_type": "indirect", "valence_top_at": "zone-boundary point k = (0.5, 0.5, 0)", "conduction_bottom_at": "Γ", "least_direct_gap_eV": 7.13, "least_direct_gap_at": "Γ", "band_gap_with_spin_orbit_eV": 6.33, "least_direct_gap_with_spin_orbit_eV": 6.64}, "structure": {"cell": {"a": 4.323, "c": 14.956}, "sites": [["Fr", "4e", 0, 0, 0.3526], ["Zn", "2a", 0, 0, 0], ["F", "4c", 0, 0.5, 0], ["F", "4e", 0, 0, 0.1306]], "relaxed_in": "r²SCAN", "starting_structure": "a guess, made by putting other elements into another crystal's structure, with its cell estimated from like compounds, by learned potentials and a fit to DFT's volumes"}, "ground_state": {"method": "r²SCAN", "program": "dft", "energy_above_hull_meV_per_atom": 0, "band_gap_eV": 4.96, "band_gap_with_spin_orbit_eV": 4.94, "magnetic_order": "none"}, "notes_on_the_results": {"on_the_method": {"known_error": "In our tests on 19 halides to which it gave over 6 eV, HSE06 was 2 eV narrower than the measured gap on average."}}, "run_times": {"this_property": ["HSE06 single point with band energies (7 atoms, 75 k-points, bands at 4 k-points): 7 s on 16 vCPUs (AMD EPYC).", "HSE06 single point (7 atoms, 32 k-points): 5 s on 16 vCPUs (AMD EPYC).", "HSE06+SOC single point (7 atoms, 32 k-points): 72 s on 16 vCPUs (AMD EPYC).", "Together these used 22 vCPU-minutes."]}}